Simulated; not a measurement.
{"formula": "SrCaMgSbP", "space_group": "Cmc2_1", "property": "surface energy and band edges", "of": {"face": "(1 0 0)", "termination": "SrCaMgSbP, with SrCaMgSbP at 2.21 Å beneath it as cut"}, "method": {"name": "r²SCAN+rVV10 on a slab, with HSE06 for the band edges that are marked so", "program": "dft", "known_error": "In our tests on ten faces, ionisation energies were on average 0.4 eV off in HSE06 and 0.8 in r²SCAN, and up to 1.1 and 1.7 too low (MgO), and seven faces' affinities 0.3 and 0.4 eV off on average, and up to 0.9 and 1.2; the surface energy is untested."}, "notes": ["The cut breaks 6.2 Ca–Sb (3.19 to 3.24 Å), 3.1 Mg–P (2.58 Å), 3.1 Sr–P (3.10 Å) and 3.1 Sr–Sb (3.38 Å) bonds per nm², for the two new faces together.", "The slab is bare and stoichiometric. A learned potential (PET-OMat) chose its cut and starting positions, from which r²SCAN+rVV10 relaxed it, with its middle held. A reconstruction may have been missed.", "The values leave out spin–orbit coupling.", "The remaining notes are on the crystal's structure and ground state.", "The gap in r²SCAN+rVV10 is typically 20 to 30% too narrow, by our tests."], "structure": {"cell": {"a": 4.42, "b": 16.774, "c": 7.64}, "sites": [["Sr", "4a", 0, 0.2158, 0], ["Ca", "4a", 0, 0.0372, 0.3718], ["Mg", "4a", 0, 0.4034, 0.2028], ["Sb", "4a", 0, 0.4323, 0.5782], ["P", "4a", 0, 0.1656, 0.6154]], "relaxed_in": "r²SCAN+rVV10", "starting_structure": "a calculated one from the Open Quantum Materials Database", "slab": {"atoms": 80, "thickness_A": 17.7, "surface_cell": {"a": 7.64, "b": 16.77, "gamma": 90.0}}}, "values": {"surface_energy_J_per_m2": 1.01, "ionisation_energy_eV": 3.84, "electron_affinity_eV": 2.64, "ionisation_energy_hse06_eV": 3.95, "electron_affinity_hse06_eV": 2.47, "gap_at_face_eV": 1.2, "tensile_surface_stress_averaged_over_directions_N_per_m": 0.6, "outer_atoms_move_out_from_slab_middle_A": {"Sb": 0.03, "Mg": -0.09, "Sr": -0.11, "P": -0.01, "Ca": -0.11}}, "ground_state": {"method": "r²SCAN+rVV10", "program": "dft", "energy_above_hull_meV_per_atom": 15, "magnetic_order": "none"}, "run_times": {"this_property": ["The learned potential PET-OMat, first guess at the structure, which DFT may not use (10 atoms): 9 s on 4 vCPUs (AMD EPYC).", "The learned potential PET-OMat, screening and relaxations of candidate slabs, 3 runs (at most 128 atoms): from 39 s (1 face) to 3.6 min (13 faces) on 16 vCPUs (AMD EPYC), summing to 5.0 min.", "r²SCAN+rVV10 relaxation in a fixed cell, 6 runs (cell with vacuum): from 19 s (20 atoms, 12 k-points, 5 steps) to 67 s (80 atoms, 6 k-points, 5 steps) on 16 vCPUs (AMD EPYC), summing to 4.3 min.", "r²SCAN+rVV10 single point, 7 runs: from 12 s (10 atoms, 128 k-points) to 66 s (80 atoms, 8 k-points, cell with vacuum) on 16 vCPUs (AMD EPYC), summing to 3.1 min.", "r²SCAN+rVV10 single point, 5 runs: from 12 s (10 atoms, 45 k-points) to 32 s (30 atoms, 4 k-points, cell with vacuum) on 4 vCPUs (AMD EPYC), summing to 1.7 min.", "r²SCAN+rVV10 single point with band energies, 3 runs (cell with vacuum): from 56 s (30 atoms, 15 k-points, bands at 26 k-points) to 3.5 min (80 atoms, 8 k-points, bands at 14 k-points) on 16 vCPUs (AMD EPYC), summing to 5.5 min.", "r²SCAN+rVV10 single point with band energies, 2 runs (10 atoms, bands at 1 k-point): 14 s (48 k-points) and 14 s (36 k-points) on 4 vCPUs (AMD EPYC).", "HSE06 single point with band energies (10 atoms, 48 k-points, bands at 1 k-point): 27 s on 16 vCPUs (AMD EPYC).", "HSE06 single point, 3 runs (cell with vacuum): from 28 s (20 atoms, 6 k-points) to 2.6 min (50 atoms, 3 k-points) on 16 vCPUs (AMD EPYC), summing to 3.9 min.", "Together these used 6.1 vCPU-hours.", "These runs were for 3 cuts of its faces together."]}}